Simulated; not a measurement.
{"material": "amorphous SiO₂/largely crystalline HfO₂ with an oxide layer of 50% Hg and 50% Sc", "family": "dipole layers between amorphous silica and largely crystalline hafnia", "design": {"dopant": "Sc", "codopant": "Hg", "share": 50}, "added_cations_1e14_per_cm2": {"Hg": 3.63, "Sc": 3.63}, "method": "Learned potentials made this structure. NEP89 quenched the two films, and PET-MAD relaxed them, and then, with every mass set to 25 u, melted the middle of the stack at 5000 K, held it at 3200 K for 4.5 ps, cooled it to 1400 K in 9 ps and then to 100 K, and relaxed it. r²SCAN at 500 eV (PAW, Γ point, dipole correction) then relaxed it for up to 12 steps, towards 0.12 eV/Å. Atoms tagged 0 stayed where the potentials put them, and those tagged 2 moved as one body. The undoped stacks' and crystalline oxides' values were calculated beforehand in the DFT code, with the same PAW files. A threshold shift is the vacuum step of a blank, which is the same stack with a layer of HfO₂, less this stack's.", "check_against_measurements": "This method missed its check: for six elements, differences between mean shifts were 0.32 V off, where 0.25 was allowed and predicting no change gives 0.44. That supports a large change's direction, and not its size. The other quantities are unchecked. No measured shift was compared for Hg. Measured with Sc alone, in other stacks: −0.05 V for a whole film of its oxide, with fixed charge taken out (Adachi et al., ECS Transactions 11(4), 157, 2007).", "limits": "There is no silicon channel, gate metal or fixed charge, and the layer was put at the interface by hand. The potentials have no explicit long-range electrostatics. PET-MAD's energies favour large dipoles more than r²SCAN's do, so it probably exaggerates differences between layers. The slab's free faces can set its gap. The melt's height is fixed by an assumed volume for each oxide, which the added thickness mostly repeats.", "note": "This is one small glass. Its step scatters from glass to glass by 0.6 to 1.2 V, depending on the layer, so only the mean of many is a prediction. A state's shares are as the DFT code divides it among the atoms, and another division would give other shares.", "zero_of_the_shifts": "The blank only adds HfO₂ to HfO₂, which should shift nothing, yet its vacuum step lies 0.26 ± 0.05 V from that of the stack with no layer, for an unknown cause. So the zero of these shifts is unsure by about that much, and those from the blank were mostly more negative than the measured ones.", "r2SCAN": {"vacuum_step_hafnia_less_silica_eV": 0.406, "slab_gap_eV": 1.255, "highest_filled_state_shares": {"O": 0.93, "Si": 0.0, "Hf": 0.05, "Sc": 0.01, "Hg": 0.0}, "lowest_empty_state_shares": {"O": 0.49, "Si": 0.0, "Hf": 0.05, "Sc": 0.01, "Hg": 0.45}, "threshold_shift_V": -2.334, "largest_force_left_eV_per_angstrom": 1.436, "dopants": {"Hg": {"effective_coordination_number": 2.25, "oxygen_bond_angstrom": 2.076, "share_of_its_oxygens_on_Si": 0.14, "share_of_its_oxygens_on_Hf": 0.86}, "Sc": {"effective_coordination_number": 4.56, "oxygen_bond_angstrom": 2.054, "share_of_its_oxygens_on_Si": 0.32, "share_of_its_oxygens_on_Hf": 0.68}}, "Si_O_Si_bridges": 44, "oxygens_on_one_Si": 8, "O_O_bonds": 0}, "structure_from_the_learned_potentials": {"cell_angstrom": [10.5, 10.5, 29.0], "elements": "O O O O Si O O Si Si Si O O Si O O O O Si Si O O O O O Si Si O Si O O O O O Si Si Si O Si Si Si Si O O O O O O Si O O O O O O O O O O Si Si Si O O Si O O Si O O O Si O O O O O Hf O O Hf O O O O Hf O O O O O O O Hf O Hf O Hf O O Hf O O Hf Hf Hf Hf O Hf Hf O O Hf O O Hf O O O O O O Hf Hf O Hf O O O O O Hf Hf Hf O O Hf O Hf O O Hf O O O O O O O O O Sc Hg O O Sc Hg O Sc Hg Sc O Hg", "tags": "101101000001100010010001011001010111111110001101100101011110111010010001211112222122122111112211122211121112211212122121211121121212222212211222111111111111111111", "positions_angstrom": [[3.074, 8.129, 9.009], [8.428, 9.501, 7.472], [1.215, 2.72, 9.679], [3.617, 2.661, 18.08], [6.46, 1.243, 5.995], [7.017, 6.734, 11.924], [7.334, 5.438, 5.712], [0.918, 10.482, 6.509], [5.293, 10.36, 8.24], [8.407, 6.592, 6.17], [3.147, 2.494, 6.078], [8.731, 4.776, 12.415], [6.391, 7.965, 11.112], [2.041, 4.934, 6.048], [6.105, 4.55, 7.962], [6.341, 0.931, 7.588], [5.209, 10.498, 9.857], [0.314, 2.493, 8.322], [7.405, 8.448, 8.167], [1.575, 10.249, 10.139], [0.814, 1.424, 7.232], [8.409, 8.034, 5.34], [5.873, 8.886, 7.778], [4.65, 5.614, 9.682], [0.693, 5.272, 6.916], [5.339, 0.037, 11.507], [3.95, 10.454, 12.317], [3.574, 0.929, 6.123], [9.287, 2.164, 8.715], [5.155, 2.932, 9.995], [3.861, 0.274, 7.599], [6.003, 8.006, 15.707], [2.281, 0.068, 5.611], [1.696, 9.044, 9.111], [0.062, 7.793, 13.957], [10.24, 5.21, 12.098], [6.864, 5.36, 14.2], [0.93, 6.463, 9.743], [8.849, 1.515, 10.145], [7.215, 5.298, 12.666], [3.047, 1.006, 13.183], [7.872, 6.982, 7.663], [10.147, 10.115, 5.561], [5.003, 0.852, 5.325], [6.371, 9.362, 11.942], [0.533, 8.05, 9.837], [0.218, 3.897, 7.581], [6.267, 2.798, 11.194], [2.046, 1.697, 12.083], [9.927, 5.966, 6.145], [1.153, 6.205, 8.144], [4.777, 7.753, 10.896], [7.592, 0.254, 5.335], [0.224, 6.351, 13.122], [3.555, 4.084, 8.089], [7.714, 2.555, 10.567], [2.338, 6.277, 10.552], [6.238, 4.179, 11.983], [0.952, 2.516, 11.283], [6.264, 4.364, 6.33], [3.737, 6.921, 9.991], [8.693, 10.436, 10.196], [10.283, 5.663, 10.516], [4.898, 4.13, 9.002], [10.082, 1.598, 11.299], [6.743, 2.852, 5.88], [3.355, 4.049, 6.463], [0.7, 3.889, 12.118], [0.94, 9.397, 7.713], [4.732, 4.597, 5.775], [8.635, 9.6, 5.862], [7.28, 8.188, 9.77], [4.532, 9.536, 21.859], [9.894, 9.333, 18.818], [0.677, 0.841, 19.753], [7.984, 9.539, 17.312], [4.327, 0.754, 18.377], [7.301, 0.79, 23.619], [2.003, 9.534, 21.653], [0.761, 2.536, 23.242], [7.301, 7.792, 23.631], [0.78, 4.239, 19.196], [7.301, 4.285, 23.625], [4.858, 4.29, 23.668], [9.578, 8.015, 17.145], [4.858, 7.784, 23.67], [4.537, 2.538, 21.854], [3.114, 5.913, 17.879], [0.56, 7.53, 20.122], [8.418, 0.814, 20.018], [5.577, 6.455, 18.573], [1.129, 4.644, 15.735], [6.006, 2.537, 23.248], [9.78, 9.536, 21.862], [4.539, 4.456, 18.432], [6.19, 4.133, 19.433], [7.573, 2.594, 19.456], [4.859, 0.789, 23.67], [7.252, 6.045, 21.67], [6.005, 9.536, 23.251], [8.801, 2.479, 17.844], [5.499, 4.315, 16.593], [2.273, 9.706, 16.022], [0.756, 6.037, 23.244], [6.237, 9.79, 16.335], [4.176, 7.89, 18.301], [1.504, 7.961, 14.769], [3.418, 7.787, 22.139], [6.001, 6.038, 23.251], [1.156, 1.91, 17.548], [3.391, 8.03, 16.443], [8.665, 7.788, 22.152], [6.172, 1.452, 18.508], [7.251, 9.538, 21.666], [7.461, 5.956, 19.4], [4.535, 6.039, 21.851], [10.113, 4.29, 23.672], [8.458, 6.444, 17.761], [2.054, 7.79, 23.617], [8.069, 7.755, 20.077], [9.781, 6.04, 21.858], [1.86, 2.51, 19.372], [1.255, 9.345, 19.726], [3.705, 5.716, 14.945], [3.421, 4.288, 22.136], [6.786, 0.775, 15.117], [5.546, 9.389, 18.471], [2.008, 2.539, 21.653], [0.805, 6.954, 17.53], [2.054, 4.284, 23.61], [2.183, 6.412, 15.987], [3.423, 0.787, 22.136], [8.669, 4.289, 22.151], [10.114, 0.788, 23.671], [9.784, 2.54, 21.858], [0.76, 9.534, 23.243], [3.148, 7.72, 19.976], [8.671, 0.788, 22.148], [2.054, 0.785, 23.607], [0.382, 9.832, 16.554], [1.626, 6.01, 19.479], [2.005, 6.043, 21.657], [10.112, 7.785, 23.675], [7.256, 2.543, 21.664], [10.31, 8.932, 12.849], [4.256, 0.151, 16.424], [5.925, 1.465, 11.996], [3.855, 2.241, 13.893], [8.575, 4.345, 20.039], [3.215, 4.376, 20.03], [10.364, 9.805, 11.139], [2.507, 3.389, 14.871], [2.22, 0.216, 14.306], [3.317, 0.947, 20.071], [10.085, 0.744, 17.968], [6.079, 2.563, 15.713], [9.484, 7.684, 15.149], [7.683, 9.552, 19.382], [10.16, 3.756, 16.921], [5.577, 6.062, 15.453], [2.667, 9.651, 18.234], [9.264, 1.681, 14.641]]}, "structure_after_r2SCAN": {"cell_angstrom": [10.5, 10.5, 29.0], "elements": "O O O O Si O O Si Si Si O O Si O O O O Si Si O O O O O Si Si O Si O O O O O Si Si Si O Si Si Si Si O O O O O O Si O O O O O O O O O O Si Si Si O O Si O O Si O O O Si O O O O O Hf O O Hf O O O O Hf O O O O O O O Hf O Hf O Hf O O Hf O O Hf Hf Hf Hf O Hf Hf O O Hf O O Hf O O O O O O Hf Hf O Hf O O O O O Hf Hf Hf O O Hf O Hf O O Hf O O O O O O O O O Sc Hg O O Sc Hg O Sc Hg Sc O Hg", "tags": "101101000001100010010001011001010111111110001101100101011110111010010001211112222122122111112211122211121112211212122121211121121212222212211222111111111111111111", "positions_angstrom": [[3.044, 8.116, 9.058], [8.428, 9.501, 7.472], [1.227, 2.699, 9.648], [3.258, 2.365, 17.55], [6.46, 1.243, 5.995], [7.038, 6.67, 11.916], [7.334, 5.438, 5.712], [0.918, 10.482, 6.509], [5.293, 10.36, 8.24], [8.407, 6.592, 6.17], [3.147, 2.494, 6.078], [8.644, 4.606, 12.313], [6.398, 7.909, 11.109], [2.041, 4.934, 6.048], [6.105, 4.55, 7.962], [6.341, 0.931, 7.588], [5.238, 10.468, 9.851], [0.314, 2.493, 8.322], [7.405, 8.448, 8.167], [1.476, 10.209, 10.148], [0.814, 1.424, 7.232], [8.409, 8.034, 5.34], [5.873, 8.886, 7.778], [4.617, 5.589, 9.711], [0.693, 5.272, 6.916], [5.38, -0.024, 11.477], [3.967, 10.331, 12.242], [3.574, 0.929, 6.123], [9.287, 2.164, 8.715], [5.125, 2.884, 9.949], [3.861, 0.274, 7.599], [5.776, 7.758, 15.183], [2.281, 0.068, 5.611], [1.661, 9.014, 9.115], [-0.237, 7.658, 13.684], [10.134, 5.055, 11.948], [6.878, 5.23, 14.174], [0.908, 6.42, 9.729], [8.795, 1.538, 10.117], [7.165, 5.21, 12.618], [2.998, 0.876, 13.012], [7.872, 6.982, 7.663], [10.147, 10.115, 5.561], [5.003, 0.852, 5.325], [6.407, 9.31, 11.949], [0.475, 8.001, 9.81], [0.218, 3.897, 7.581], [6.216, 2.766, 11.151], [2.165, 1.727, 11.914], [9.927, 5.966, 6.145], [1.153, 6.205, 8.144], [4.782, 7.715, 10.917], [7.592, 0.254, 5.335], [0.102, 6.252, 12.912], [3.555, 4.084, 8.089], [7.682, 2.59, 10.547], [2.295, 6.265, 10.581], [6.126, 4.136, 11.965], [0.947, 2.445, 11.218], [6.264, 4.364, 6.33], [3.709, 6.896, 10.028], [8.557, 10.473, 10.14], [10.243, 5.531, 10.388], [4.898, 4.13, 9.002], [10.059, 1.549, 11.261], [6.743, 2.852, 5.88], [3.355, 4.049, 6.463], [0.633, 3.784, 12.082], [0.94, 9.397, 7.713], [4.732, 4.597, 5.775], [8.635, 9.6, 5.862], [7.291, 8.154, 9.775], [4.236, 9.24, 21.342], [9.735, 9.008, 18.288], [0.441, 0.529, 19.342], [7.661, 9.156, 16.943], [3.995, 0.498, 17.828], [7.005, 0.494, 23.102], [1.707, 9.238, 21.136], [0.465, 2.24, 22.724], [7.004, 7.496, 23.113], [0.436, 3.968, 18.727], [7.004, 3.989, 23.108], [4.561, 3.994, 23.15], [9.202, 7.569, 16.852], [4.561, 7.488, 23.153], [4.24, 2.242, 21.337], [2.801, 5.638, 17.405], [0.249, 7.239, 19.672], [8.164, 0.534, 19.443], [5.318, 6.132, 17.806], [0.83, 4.376, 15.378], [5.71, 2.241, 22.731], [9.483, 9.24, 21.345], [4.206, 4.152, 17.909], [5.807, 3.854, 18.995], [7.206, 2.318, 18.982], [4.563, 0.493, 23.153], [6.956, 5.749, 21.153], [5.708, 9.24, 22.734], [8.403, 2.191, 17.28], [5.218, 3.882, 16.149], [1.969, 9.455, 15.56], [0.459, 5.741, 22.727], [5.974, 9.452, 15.889], [3.857, 7.57, 17.788], [1.212, 7.858, 14.452], [3.122, 7.491, 21.622], [5.704, 5.742, 22.734], [0.749, 1.704, 17.176], [3.136, 7.776, 15.956], [8.369, 7.492, 21.635], [5.853, 1.124, 18.019], [6.954, 9.242, 21.149], [7.112, 5.633, 18.909], [4.238, 5.743, 21.334], [9.817, 3.994, 23.155], [8.206, 5.964, 17.289], [1.758, 7.494, 23.1], [7.754, 7.465, 19.48], [9.485, 5.744, 21.341], [1.591, 2.273, 18.942], [1.05, 9.027, 19.235], [3.492, 5.458, 14.616], [3.124, 3.992, 21.619], [6.88, 0.524, 14.643], [5.221, 9.077, 17.948], [1.711, 2.243, 21.136], [0.57, 6.772, 17.094], [1.758, 3.988, 23.093], [1.911, 6.161, 15.516], [3.126, 0.491, 21.619], [8.372, 3.993, 21.634], [9.818, 0.492, 23.153], [9.487, 2.244, 21.341], [0.463, 9.238, 22.726], [2.801, 7.495, 19.449], [8.375, 0.492, 21.631], [1.758, 0.489, 23.09], [-0.03, 9.824, 15.996], [1.31, 5.715, 18.999], [1.708, 5.747, 21.14], [9.816, 7.489, 23.157], [6.96, 2.247, 21.147], [9.927, 8.85, 12.678], [4.06, -0.165, 15.86], [5.922, 1.426, 11.975], [3.798, 1.977, 13.915], [8.237, 4.035, 19.499], [2.892, 4.063, 19.504], [10.2, 9.732, 10.98], [2.36, 3.148, 14.716], [1.958, 0.063, 13.93], [3.047, 0.633, 19.547], [9.74, 0.488, 17.75], [6.054, 2.316, 15.251], [9.176, 7.459, 14.849], [7.186, 9.283, 18.985], [9.783, 3.503, 16.461], [5.356, 5.796, 15.23], [2.351, 9.439, 17.661], [8.902, 0.051, 14.877]]}, "run_times": ["melt and quench of 2 cells with the learned potential PET-MAD, 64 runs (162 atoms): 2,800 to 8,957 s each on 4 vCPUs (AMD EPYC, Intel Xeon).", "r²SCAN relaxation, 122 runs (162 atoms): 133 to 1,452 s each on 16 vCPUs (AMD EPYC, Intel Xeon).", "HSE06 single point, 2 runs (162 atoms): 422 to 810 s each on 16 vCPUs (AMD EPYC, Intel Xeon)."]}